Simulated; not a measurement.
{"formula": "BaMnIn2I6", "space_group": "R3", "property": "magnetic ordering temperature, exchange couplings and magnons", "method": {"name": "r²SCAN+U+rVV10 (U = 1.7 eV on Mn) fit to collinear orders' energies, with a classical Monte Carlo", "program": "The DFT code and UppASD 6.0.2", "known_error": "On oxides and fluorides with a U it was mostly too low, and came within a quarter of the measured ordering temperature for 7 of 9 in our first test but only 1 of 11 in a second, where it gave 0.1 to 2 times the measured one, and it was far too high for a ferromagnetic iodide."}, "notes": ["These values belong to the calculated collinear order, which may well not be the real one, and another order would have others.", "The couplings are from the energies of collinear orders, with the relaxed crystal held. 10 runs were made, in cells of up to 40 atoms. The k-meshes have 6 to 16 points.", "The Curie–Weiss temperature is much rougher than an ordering temperature, and can have the wrong sign where couplings compete.", "With the same couplings, quantum spins S would have mean-field and Curie–Weiss temperatures (S + 1)/S times as large as these classical ones.", "With a U the couplings and magnons may still be too strong. Classical spins order too low, which can hide that in the temperature.", "The values leave out spin–orbit coupling.", "The remaining notes are on the crystal's structure and ground state.", "In our tests on five chlorides and bromides, the gap in r²SCAN with a U was up to 1.5 eV too narrow.", "r²SCAN+U+rVV10 can choose the wrong magnetic order, or give one to a crystal that really has none."], "caution": "Some of these results are doubtful; see the notes after them.", "structure": {"cell": {"a": 8.497, "c": 20.708}, "sites": [["Ba", "3a", 0, 0, 0], ["Mn", "3a", 0, 0, 0.4953], ["In", "3a", 0, 0, 0.2868], ["In", "3a", 0, 0, 0.7959], ["I", "9b", 0.0248, 0.4045, 0.237], ["I", "9b", 0.0687, 0.687, 0.0752]], "relaxed_in": "r²SCAN+U+rVV10 (U = 1.7 eV on Mn)", "starting_structure": "a calculated one from the Alexandria database"}, "values": {"neel_temperature_K": null}, "ground_state": {"method": "r²SCAN+U+rVV10", "program": "dft", "energy_above_hull_meV_per_atom": 105, "magnetic_order": "antiferromagnetic", "kind_of_order_is_decided_in_this_method": false}, "notes_on_the_results": {"notes": ["The fit is too poor for any of the figures below to be given as a value. Such a misfit comes from couplings of more than two spins, from orbitals that are filled differently in different orders, or from longer couplings than could be fitted.", "They are fitted to E = −Σ J e·e over pairs of unit vectors, so a positive J favours parallel spins. There are 2 couplings, out to 8.5 Å, which take in those of longer bonds. Of the couplings, 1 is too small to tell from none, and taken as none. The fit misses the energies by 0.12 meV per spin, where those energies span 0.77 meV per spin. The spins are Mn 5.0 μB, by the orders' net moments.", "The chief couplings in meV, each with the first atom's number of such neighbours and how their spins lie: Mn–Mn −0.10 (6 at 8.47 Å, 33% opposed).", "All of one atom's couplings add up to: Mn −0.20 meV. In such a sum each counts as positive where it favours this order. In the model, parallel spins lie 0.20 meV per spin above this order, with the structure held.", "Cooled in UppASD, the model ends in another collinear order, 0.40 meV per spin below this order. In that state the Mn–Mn pairs at 8.47 Å that are parallel in this order have a mean cosine of −1.00.", "In a classical Monte Carlo (UppASD) the cooled state orders at 1.7 K, against 2.3 K in mean field. That state isn't the collinear order that was calculated. The order's stiffness depends on distant couplings, which stand in for all longer ones, so the Monte Carlo's figure is rough. The Curie–Weiss temperature is −2.3 K for these classical spins.", "The remaining notes are on the crystal's structure and ground state.", "The magnetic order is undecided, since the lowest states are too close to rank with confidence. The spins lie 8.5 Å or more apart and hardly couple, so they would be paramagnetic at all but the lowest temperatures.", "The gap depends on the order: in r²SCAN+U+rVV10 and on the same k-points, another state, with a net moment of 5.0 μB per formula unit, has a gap that is 0.06 eV narrower."]}, "run_times": {"this_property": ["r²SCAN+U+rVV10 single point, 10 runs (spin-polarised): from 6 s (20 atoms, 16 k-points) to 18 s (40 atoms, 6 k-points) on 16 vCPUs (AMD EPYC), summing to 1.9 min.", "UppASD, classical Heisenberg Monte Carlo temperature scan with the model's ground state (2 spins and 6 couplings per cell, supercells of some thousands of spins): 27 s on 16 vCPUs (AMD EPYC).", "Together these used 38 vCPU-minutes."]}}